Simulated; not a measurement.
{"formula": "Pd2HfAl", "space_group": "Fm-3m", "property": "phonon-limited electrical resistivity", "method": {"name": "An attempt at harmonic phonons and their coupling to the electrons by linear response in r²SCAN, without spin–orbit coupling", "program": "dft", "known_error": "In our tests, several metals that have been made had an imaginary phonon in PBEsol, and of the 48 that didn't, three had one in r²SCAN."}, "structure": {"cell": {"a": 6.386}, "sites": [["Pd", "8c", 0.25, 0.25, 0.25], ["Hf", "4a", 0, 0, 0], ["Al", "4b", 0.5, 0.5, 0.5]], "relaxed_in": "r²SCAN", "starting_structure": "a calculated one from the Materials Project"}, "values": {"resistivity_300K_microohm_cm": null}, "ground_state": {"method": "r²SCAN", "program": "dft", "energy_above_hull_meV_per_atom": 0, "magnetic_order": "none"}, "notes_on_the_results": {"notes": ["No value is given. In r²SCAN it has an imaginary harmonic phonon, of 1.3i meV at q = (0.6, 0.6, 0.2) in the reciprocal axes of the cell that is given, which is small enough to be an error of the meshes or the functional. In that phonon, Pd has 74% of the atoms' mean square displacement and Hf 19%. Of the mean square motion between Pd and its nearest neighbours (Hf and Al), 9% is along the bonds and the rest across them. The interpolated phonons have a larger imaginary one, of 2.2i meV at q = (0.58, 0.58, 0.04) in the reciprocal axes of the cell that is given, which may be a real instability or the interpolation's fault. There were 3 runs, in which the phonons' mesh, the k-points and the Fermi surface's mesh stood for supercells of the following widths. At 14, 41 and 99 Å, a calculated phonon was imaginary, at 1.5i meV. At 18, 36 and 117 Å, some phonons came out imaginary between the calculated wavevectors. At 23, 45 and 117 Å, a calculated phonon was imaginary, at 1.3i meV. No larger mesh was tried, by our limits on a calculation's memory and time."]}, "run_times": {"this_property": ["r²SCAN single point (4 atoms, 5×5×5 k-mesh): 4 s on 4 vCPUs (AMD EPYC).", "r²SCAN relaxation, 2 runs (4 atoms, 2 steps): 9 s (8×8×8 k-mesh) and 14 s (15×15×15 k-mesh) on 4 vCPUs (AMD EPYC).", "r²SCAN DFPT electron–phonon coupling with its ground state, Boltzmann resistivity and Eliashberg equations, stopped early after an imaginary phonon, 2 runs (4 atoms): 8.9 min (9×9×9 k-mesh, 3×3×3 q-mesh) and 30 min (8×8×8 k-mesh, 4×4×4 q-mesh) on 16 vCPUs (AMD EPYC).", "r²SCAN DFPT electron–phonon coupling with its ground state, Boltzmann resistivity and Eliashberg equations, stopped early after an imaginary phonon (4 atoms, 10×10×10 k-mesh, 5×5×5 q-mesh): 18 min on 60 vCPUs (Intel Xeon).", "Together these used 29 vCPU-hours."]}}